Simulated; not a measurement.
{"formula": "Nb5Ru4Si4", "space_group": "I4/m", "property": "vacancy", "of": {"defect": "Si vacancy", "charge": 0}, "method": {"name": "r²SCAN supercell, relaxed in a fixed cell", "program": "dft", "known_error": "In 25 pure metals the vacancy's energy was 0.3 eV from the measured one on average and up to 1.1 eV off; no alloy or metallic compound was checked, and of magnetic compounds only two oxides, whose O vacancies were 0.3 and 0.9 eV too high."}, "notes": ["It is in a supercell of 65 atoms that repeats every 10.3 Å.", "In the compound the chemical potential of Si is at most its element's, and wherever it is lower, the vacancy costs less by as much."], "values": {"formation_energy_with_its_atom_put_in_its_element_eV": 3.82, "the_same_with_no_atom_moved_eV": 4.1, "element_as": "Si (space group Fd-3m)", "change_of_net_moment_muB": 0.0}, "structure": {"cell": {"a": 10.299, "c": 3.699}, "sites": [["Nb", "2a", 0, 0, 0], ["Nb", "8h", 0.2996, 0.375, 0], ["Ru", "8h", 0.1028, 0.5785, 0], ["Si", "8h", 0.0613, 0.2488, 0]], "relaxed_in": "r²SCAN", "starting_structure": "a calculated one from the Alexandria database"}, "ground_state": {"method": "r²SCAN", "program": "dft", "energy_above_hull_meV_per_atom": 56, "magnetic_order": "none"}, "notes_on_the_results": {"notes": ["Relaxing moves the nearest atoms: 3 Ru by 0.11 Å inwards on average; 6 Nb by 0.03 Å inwards on average.", "A learned potential (PET-OMat) gave DFT its first guess, and found no other low minimum by pushing the atoms around this vacancy."]}, "run_times": {"this_property": ["The learned potential PET-OMat, relaxations of a supercell with a vacancy (64 atoms, 1 defect position): 29 s on 16 vCPUs (AMD EPYC).", "r²SCAN relaxation in a fixed cell, 2 runs (16 k-points): 81 s (65 atoms, 5 steps) and 91 s (64 atoms, 6 steps) on 16 vCPUs (Intel Xeon).", "r²SCAN single point, 5 runs: from 59 s (64 atoms, 16 k-points) to 3.5 min (64 atoms, 144 k-points) on 16 vCPUs (Intel Xeon), summing to 8.7 min.", "r²SCAN single point (13 atoms, 80 k-points): 9 s on 4 vCPUs (Intel Xeon).", "Together these used 3.2 vCPU-hours.", "Its runs, timed or not, include those on the perfect crystal, but not any shared ones behind its element's energy."]}}